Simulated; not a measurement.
{"material": "amorphous SiO₂/largely crystalline HfO₂ with an oxide layer of 75% La and 25% Nb", "family": "dipole layers between amorphous silica and largely crystalline hafnia", "design": {"dopant": "Nb", "codopant": "La", "share": 75}, "added_cations_1e14_per_cm2": {"La": 5.44, "Nb": 1.81}, "method": "Learned potentials made this structure. NEP89 quenched the two films, and PET-MAD relaxed them, and then, with every mass set to 25 u, melted the middle of the stack at 5000 K, held it at 3200 K for 4.5 ps, cooled it to 1400 K in 9 ps and then to 100 K, and relaxed it. r²SCAN at 500 eV (PAW, Γ point, dipole correction) then relaxed it for up to 12 steps, towards 0.12 eV/Å. Atoms tagged 0 stayed where the potentials put them, and those tagged 2 moved as one body. The undoped stacks' and crystalline oxides' values were calculated beforehand in the DFT code, with the same PAW files. A threshold shift is the vacuum step of a blank, which is the same stack with a layer of HfO₂, less this stack's.", "check_against_measurements": "This method missed its check: for six elements, differences between mean shifts were 0.32 V off, where 0.25 was allowed and predicting no change gives 0.44. That supports a large change's direction, and not its size. The other quantities are unchecked. No measured shift was compared for Nb.", "limits": "There is no silicon channel, gate metal or fixed charge, and the layer was put at the interface by hand. The potentials have no explicit long-range electrostatics. PET-MAD's energies favour large dipoles more than r²SCAN's do, so it probably exaggerates differences between layers. The slab's free faces can set its gap. The melt's height is fixed by an assumed volume for each oxide, which the added thickness mostly repeats.", "note": "This is one small glass. Its step scatters from glass to glass by 0.6 to 1.2 V, depending on the layer, so only the mean of many is a prediction. A state's shares are as the DFT code divides it among the atoms, and another division would give other shares.", "zero_of_the_shifts": "The blank only adds HfO₂ to HfO₂, which should shift nothing, yet its vacuum step lies 0.26 ± 0.05 V from that of the stack with no layer, for an unknown cause. So the zero of these shifts is unsure by about that much, and those from the blank were mostly more negative than the measured ones.", "threshold_shift_of_all_cells_V": {"mean": -0.548, "standard_error": 0.065, "cells": 128, "mean_from_the_stack_with_no_layer": -0.283}, "r2SCAN": {"vacuum_step_hafnia_less_silica_eV": -1.038, "slab_gap_eV": 3.827, "highest_filled_state_shares": {"Si": 0.01, "O": 0.88, "Hf": 0.01, "La": 0.09, "Nb": 0.01}, "lowest_empty_state_shares": {"Si": 0.02, "O": 0.33, "Hf": 0.04, "La": 0.04, "Nb": 0.58}, "threshold_shift_V": -0.803, "largest_force_left_eV_per_angstrom": 0.119, "dopants": {"La": {"effective_coordination_number": 4.92, "oxygen_bond_angstrom": 2.381, "share_of_its_oxygens_on_Si": 0.4, "share_of_its_oxygens_on_Hf": 0.48}, "Nb": {"effective_coordination_number": 4.62, "oxygen_bond_angstrom": 1.928, "share_of_its_oxygens_on_Si": 0.56, "share_of_its_oxygens_on_Hf": 0.0}}, "Si_O_Si_bridges": 41, "oxygens_on_one_Si": 14, "O_O_bonds": 0}, "structure_from_the_learned_potentials": {"cell_angstrom": [10.5, 10.5, 30.0], "elements": "Si O O O O Si Si O O O Si O Si O O Si Si O Si Si O O O O O O O Si O O Si O O O O O O O Si O Si Si O O Si O Si O O O O Si O O O O Si O O O Si O O Si O O Si O O Si Si Si O O O O Hf O O Hf Hf O O O O O Hf O O O O O Hf O O O Hf O O O O O O Hf O O Hf Hf Hf O O O O O Hf O O Hf Hf Hf O O Hf O O Hf O O O O Hf Hf O O Hf O Hf O Hf Hf O Hf Hf O O La O O O O O O La Nb O O O Nb La O La La O O O La", "tags": "1111101001001000110101010100110100111100100110101001001000011110010110111121112112111211121211222122111121221212211111122222212121221122221222221111111111111111111111", "positions_angstrom": [[1.184, 6.604, 15.818], [6.207, 6.938, 11.965], [3.224, 9.374, 10.196], [10.326, 5.587, 15.529], [10.091, 9.811, 12.907], [1.683, 9.349, 6.036], [9.167, 6.792, 9.76], [3.358, 4.165, 8.632], [4.925, 0.256, 5.794], [8.288, 7.971, 10.509], [9.61, 0.079, 6.22], [5.833, 0.377, 8.26], [7.031, 0.048, 13.587], [0.012, 7.313, 8.912], [5.95, 8.423, 5.464], [5.747, 9.278, 8.53], [4.784, 6.69, 12.865], [2.324, 0.3, 12.2], [7.364, 8.308, 6.308], [8.204, 10.304, 16.194], [2.105, 6.207, 7.879], [0.788, 5.172, 12.79], [8.967, 1.576, 6.042], [2.444, 5.665, 15.62], [4.511, 8.769, 7.585], [5.863, 8.878, 10.084], [7.072, 8.589, 7.892], [4.584, 9.181, 5.991], [3.565, 5.595, 12.46], [5.622, 0.082, 14.318], [1.116, 0.447, 8.341], [7.755, 1.336, 16.318], [8.209, 4.13, 6.732], [3.106, 8.949, 5.313], [9.059, 6.483, 13.372], [4.069, 8.093, 12.327], [7.703, 1.538, 13.423], [7.617, 2.341, 11.024], [8.014, 2.541, 6.964], [8.266, 6.064, 8.633], [8.957, 6.374, 15.014], [0.682, 6.831, 7.508], [0.907, 7.991, 6.429], [10.446, 2.206, 14.675], [6.842, 8.274, 11.269], [1.533, 2.036, 8.326], [8.476, 2.487, 12.347], [8.243, 2.182, 8.536], [1.812, 4.975, 10.455], [2.145, 10.183, 7.348], [6.48, 2.259, 6.556], [2.569, 0.315, 10.65], [10.131, 0.107, 7.778], [10.202, 5.732, 6.852], [7.716, 5.484, 15.484], [7.892, 6.78, 6.139], [8.597, 5.654, 7.083], [3.987, 2.076, 7.366], [8.492, 9.428, 5.901], [9.55, 5.721, 10.899], [2.013, 5.737, 11.9], [3.621, 6.733, 9.857], [8.848, 3.979, 12.878], [5.31, 1.259, 6.998], [0.48, 10.253, 5.342], [3.338, 1.59, 9.917], [3.064, 2.584, 8.564], [1.058, 0.125, 9.91], [7.099, 9.613, 12.195], [2.675, 5.5, 9.199], [3.185, 7.937, 10.929], [9.685, 5.314, 12.46], [1.933, 5.297, 19.009], [9.093, 5.321, 19.03], [2.002, 9.283, 22.873], [1.309, 10.435, 14.676], [7.268, 9.578, 19.077], [4.137, 4.083, 17.041], [9.001, 9.283, 22.872], [3.96, 9.472, 19.003], [1.932, 6.54, 20.574], [3.752, 8.957, 24.686], [5.493, 5.61, 18.917], [2.651, 2.712, 19.473], [2.114, 10.329, 19.045], [1.998, 1.31, 22.672], [0.242, 4.002, 19.134], [5.159, 6.492, 14.396], [3.766, 5.342, 21.006], [5.501, 4.032, 22.872], [8.893, 2.894, 18.839], [9.002, 4.035, 22.875], [5.325, 6.697, 20.53], [0.586, 3.433, 17.296], [3.751, 1.264, 24.626], [0.25, 6.516, 24.637], [3.753, 10.396, 23.155], [7.209, 5.651, 20.939], [7.252, 6.515, 24.631], [2.003, 4.035, 22.87], [0.188, 0.122, 21.052], [7.234, 0.138, 20.988], [3.835, 0.371, 20.99], [5.658, 1.481, 20.608], [0.254, 3.705, 24.685], [8.461, 8.051, 19.422], [5.501, 7.811, 24.262], [0.25, 10.398, 23.156], [7.242, 4.136, 19.274], [7.25, 3.705, 24.687], [5.534, 0.414, 18.865], [0.251, 8.959, 24.685], [8.999, 1.311, 22.675], [7.36, 2.7, 20.808], [3.759, 4.284, 18.963], [5.34, 3.084, 19.471], [7.239, 9.412, 17.106], [9.051, 1.493, 20.478], [9.158, 6.616, 20.548], [9.001, 7.811, 24.263], [9.003, 6.562, 22.678], [3.753, 6.515, 24.634], [5.501, 2.56, 24.261], [5.499, 1.31, 22.676], [0.251, 1.265, 24.628], [1.902, 1.188, 20.526], [7.25, 8.956, 24.686], [3.445, 1.32, 15.845], [5.499, 6.558, 22.678], [3.973, 9.091, 17.146], [9.002, 2.56, 24.261], [2.001, 7.812, 24.266], [0.252, 5.269, 21.063], [0.297, 2.558, 20.527], [0.252, 5.15, 23.163], [5.502, 9.282, 22.87], [3.752, 5.149, 23.161], [7.252, 1.264, 24.633], [5.698, 5.044, 15.855], [7.252, 5.147, 23.16], [2.0, 6.562, 22.681], [2.002, 2.56, 24.258], [7.253, 10.398, 23.159], [3.751, 3.706, 24.686], [2.093, 2.618, 13.279], [3.526, 9.681, 14.982], [3.414, 7.764, 20.038], [0.387, 7.738, 20.355], [9.826, 10.158, 16.33], [8.918, 0.232, 18.949], [1.16, 7.768, 14.597], [9.138, 7.844, 15.56], [8.647, 0.693, 10.034], [0.843, 1.341, 13.285], [5.733, 8.487, 19.826], [6.856, 3.904, 17.311], [1.782, 7.332, 11.528], [10.314, 9.175, 14.566], [2.234, 3.369, 15.527], [5.567, 3.503, 14.874], [5.446, 1.824, 16.582], [9.0, 3.292, 16.235], [9.936, 1.806, 11.912], [8.095, 9.836, 14.606], [1.012, 7.426, 17.185], [0.163, 9.116, 18.423]]}, "structure_after_r2SCAN": {"cell_angstrom": [10.5, 10.5, 30.0], "elements": "Si O O O O Si Si O O O Si O Si O O Si Si O Si Si O O O O O O O Si O O Si O O O O O O O Si O Si Si O O Si O Si O O O O Si O O O O Si O O O Si O O Si O O Si O O Si Si Si O O O O Hf O O Hf Hf O O O O O Hf O O O O O Hf O O O Hf O O O O O O Hf O O Hf Hf Hf O O O O O Hf O O Hf Hf Hf O O Hf O O Hf O O O O Hf Hf O O Hf O Hf O Hf Hf O Hf Hf O O La O O O O O O La Nb O O O Nb La O La La O O O La", "tags": "1111101001001000110101010100110100111100100110101001001000011110010110111121112112111211121211222122111121221212211111122222212121221122221222221111111111111111111111", "positions_angstrom": [[1.291, 6.832, 15.796], [6.237, 6.999, 11.962], [3.219, 9.404, 10.206], [10.436, 5.811, 15.54], [10.124, 9.98, 12.878], [1.683, 9.349, 6.036], [9.159, 6.821, 9.751], [3.358, 4.165, 8.632], [4.925, 0.256, 5.794], [8.294, 8.028, 10.472], [9.61, 0.079, 6.22], [5.833, 0.377, 8.26], [7.063, 0.156, 13.532], [0.012, 7.313, 8.912], [5.95, 8.423, 5.464], [5.747, 9.278, 8.53], [4.811, 6.749, 12.857], [2.346, 0.393, 12.214], [7.364, 8.308, 6.308], [8.254, 10.489, 16.152], [2.105, 6.207, 7.879], [0.791, 5.256, 12.809], [8.967, 1.576, 6.042], [2.549, 5.893, 15.592], [4.511, 8.769, 7.585], [5.854, 8.895, 10.084], [7.072, 8.589, 7.892], [4.584, 9.181, 5.991], [3.585, 5.652, 12.47], [5.633, 0.193, 14.211], [1.116, 0.447, 8.341], [7.798, 1.524, 16.245], [8.209, 4.13, 6.732], [3.106, 8.949, 5.313], [9.112, 6.638, 13.385], [4.089, 8.139, 12.307], [7.74, 1.629, 13.352], [7.648, 2.5, 10.995], [8.014, 2.541, 6.964], [8.266, 6.064, 8.633], [9.051, 6.568, 15.033], [0.682, 6.831, 7.508], [0.907, 7.991, 6.429], [10.509, 2.443, 14.637], [6.862, 8.33, 11.256], [1.533, 2.036, 8.326], [8.487, 2.644, 12.328], [8.243, 2.182, 8.536], [1.824, 4.993, 10.472], [2.145, 10.183, 7.348], [6.48, 2.259, 6.556], [2.574, 0.345, 10.662], [10.131, 0.107, 7.778], [10.202, 5.732, 6.852], [7.819, 5.689, 15.532], [7.892, 6.78, 6.139], [8.597, 5.654, 7.083], [3.987, 2.076, 7.366], [8.492, 9.428, 5.901], [9.541, 5.783, 10.917], [2.03, 5.776, 11.908], [3.622, 6.747, 9.846], [8.822, 4.124, 12.917], [5.31, 1.259, 6.998], [0.48, 10.253, 5.342], [3.345, 1.608, 9.914], [3.064, 2.584, 8.564], [1.063, 0.139, 9.915], [7.145, 9.695, 12.147], [2.675, 5.5, 9.199], [3.197, 7.957, 10.915], [9.691, 5.434, 12.486], [2.05, 5.503, 18.998], [9.215, 5.556, 19.01], [2.121, 9.506, 22.87], [1.322, 10.667, 14.669], [7.379, 9.795, 19.082], [4.236, 4.251, 17.02], [9.119, 9.506, 22.868], [4.075, 9.687, 18.988], [2.055, 6.742, 20.565], [3.871, 9.18, 24.682], [5.596, 5.83, 18.907], [2.801, 2.911, 19.48], [2.231, 10.551, 19.038], [2.116, 1.534, 22.668], [0.348, 4.225, 19.122], [5.207, 6.592, 14.386], [3.882, 5.553, 21.002], [5.62, 4.255, 22.868], [9.004, 3.126, 18.857], [9.121, 4.258, 22.872], [5.432, 6.911, 20.517], [0.683, 3.636, 17.29], [3.87, 1.488, 24.623], [0.369, 6.74, 24.633], [3.872, 10.619, 23.152], [7.324, 5.864, 20.93], [7.37, 6.738, 24.628], [2.121, 4.258, 22.867], [0.303, 0.338, 21.043], [7.347, 0.353, 20.985], [3.954, 0.574, 20.996], [5.768, 1.695, 20.614], [0.373, 3.928, 24.682], [8.586, 8.291, 19.445], [5.62, 8.034, 24.258], [0.369, 10.621, 23.153], [7.346, 4.345, 19.292], [7.369, 3.929, 24.684], [5.644, 0.637, 18.872], [0.369, 9.182, 24.682], [9.118, 1.535, 22.672], [7.475, 2.909, 20.817], [3.874, 4.494, 18.944], [5.449, 3.314, 19.504], [7.323, 9.613, 17.115], [9.171, 1.713, 20.475], [9.279, 6.831, 20.533], [9.119, 8.035, 24.259], [9.121, 6.786, 22.674], [3.871, 6.738, 24.63], [5.619, 2.783, 24.258], [5.618, 1.534, 22.672], [0.37, 1.488, 24.625], [2.026, 1.4, 20.523], [7.368, 9.18, 24.683], [3.498, 1.563, 15.745], [5.618, 6.782, 22.675], [4.099, 9.42, 17.116], [9.12, 2.783, 24.258], [2.119, 8.036, 24.262], [0.369, 5.477, 21.057], [0.426, 2.767, 20.498], [0.37, 5.373, 23.159], [5.621, 9.505, 22.866], [3.871, 5.372, 23.157], [7.371, 1.487, 24.629], [5.807, 5.201, 15.858], [7.37, 5.37, 23.156], [2.119, 6.786, 22.677], [2.12, 2.783, 24.254], [7.371, 10.621, 23.155], [3.87, 3.929, 24.682], [2.152, 2.801, 13.19], [3.538, 9.91, 14.904], [3.532, 7.956, 19.995], [0.514, 7.931, 20.315], [9.872, 10.363, 16.296], [9.015, 0.471, 18.935], [1.248, 7.984, 14.558], [9.22, 8.044, 15.557], [8.666, 0.774, 10.096], [0.884, 1.55, 13.254], [5.843, 8.698, 19.817], [6.947, 4.08, 17.344], [1.796, 7.365, 11.52], [10.374, 9.366, 14.54], [2.284, 3.592, 15.473], [5.76, 3.66, 14.881], [5.483, 1.987, 16.6], [9.067, 3.485, 16.257], [9.964, 1.996, 11.892], [8.109, 9.971, 14.584], [1.141, 7.699, 17.141], [0.266, 9.361, 18.424]]}, "run_times": ["melt and quench of 2 cells with the learned potential PET-MAD, 64 runs (166 atoms): 2,450 to 6,468 s each on 4 vCPUs (AMD EPYC, Intel Xeon).", "r²SCAN relaxation, 128 runs (166 atoms): 124 to 1,191 s each on 16 vCPUs (AMD EPYC, Intel Xeon).", "HSE06 single point, 4 runs (166 atoms): 526 to 824 s each on 16 vCPUs (AMD EPYC, Intel Xeon)."]}